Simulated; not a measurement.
{"formula": "Ni2CuZn4", "space_group": "I4/mmm", "property": "electric field gradients and quadrupole couplings", "method": {"name": "r²SCAN", "program": "our DFT code", "known_error": "In our tests on 74 crystals, 83 quadrupole couplings of various elements lay typically 10% from the measured ones, and within 25% four times in five, though small ones can be far off."}, "notes": ["The gradients are for atoms at rest. Vzz is the tensor's principal value of largest size. A coupling is the size of eQVzz/h, for the isotope's tabulated quadrupole moment Q (Stone, IAEA, INDC(NDS)-0833, 2021).", "The gradient at Ni is less sure than the known error says. In our repeats of gradients over 0.3 × 10²¹ V/m² that passed our other checks, our DFT code's and VASP's sizes differed by over a quarter at 17 of 48 sites of Ni and 12 of 44 of Ir, against 4% of all others."], "caution": "Some of these results are doubtful; see the notes after them.", "structure": {"cell": {"a": 5.773, "c": 5.512}, "sites": [["Ni", "4c", 0, 0.5, 0], ["Cu", "2a", 0, 0, 0], ["Zn", "8f", 0.25, 0.25, 0.25]], "relaxed_in": "r²SCAN", "starting_structure": "a calculated one from the Alexandria database"}, "values": {"sites": {"Ni": {"Vzz_1e21_V_per_m2": -1.65, "asymmetry": 0.27, "isotope": "61Ni", "quadrupole_coupling_size_MHz": 6.46, "highest_NQR_line_MHz": 3.27}, "Cu": {"Vzz_1e21_V_per_m2": 4.05, "asymmetry": 0.0, "Vzz_axis": "along c", "isotope": "63Cu", "quadrupole_coupling_size_MHz": 21.6, "highest_NQR_line_MHz": 10.8}, "Zn": {"Vzz_1e21_V_per_m2": 6.8, "asymmetry": 0.42, "isotope": "67Zn", "quadrupole_coupling_size_MHz": 20.1, "highest_NQR_line_MHz": 5.83}}}, "ground_state": {"method": "r²SCAN", "program": "our DFT code", "energy_above_hull_meV_per_atom": 55, "magnetic_order": "none"}, "notes_on_the_results": {"notes": ["By Löwdin's projections, Cu's d orbitals hold 9.83 electrons, and dxy + dx²−y² − (dxz + dyz)/2 − dz² is −0.01, with z along the axis of Vzz. These counts move charge from anions to cations, so they compare only between sites with like neighbours, and to about 0.03 electron. A positive imbalance makes Vzz more positive, but uneven p orbitals, which aren't counted, often outweigh it.", "At Ni and Zn, a coarser mesh of k-points may change the gradient by up to a quarter, or by 0.04 × 10²¹ V/m² where it is small."]}, "run_times": {"this_property": ["Our DFT code, r²SCAN single point with electric field gradients (7 atoms, 17×17×17 k-mesh): 16 s on 16 vCPUs (AMD EPYC).", "Our DFT code, r²SCAN single point with electric field gradients (7 atoms, 13×13×13 k-mesh): 30 s on 4 vCPUs (AMD EPYC).", "Our DFT code, r²SCAN single point (7 atoms, 10×10×10 k-mesh): 21 s on 4 vCPUs (AMD EPYC).", "Together these used 7.7 vCPU-minutes."]}}